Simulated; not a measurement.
{"step": "H2* + O* → OH* + H*", "face": "RuAl(100)", "about": "Part of a network of reactions for the thermal atomic layer deposition of RuAl on itself. The slab was cut from the crystal at rev-vdW-DF2's lattice (a = 2.993 Å), and is 8.8 Å thick, with its lowest 57% of atoms held and Al outermost. In rev-vdW-DF2 it had the lowest surface energy of 8 endings of 5 low-index faces that aren't polar, each in its smallest cell, at chemical potentials midway between those of the film's equilibria with its two neighbouring solids. In rev-vdW-DF2's tests of this slab with Cl, CO and an adatom, a finer k-mesh than the energies' moved an energy of adsorption by up to 0.02 eV (0.9%), a wider cell (where the site was the same) by 0.02 eV (0.9%), and more held layers by 0.02 eV (1.2%), where the percentages are of those energies' mean size.", "method": "Plane-wave PAW DFT in our DFT code. rev-vdW-DF2 made the structures and vibrations, from starts that learned potentials proposed, and r²SCAN+rVV10, optB88-vdW and RPBE are single points on those structures. optB88-vdW is close kin to rev-vdW-DF2, so their agreement shows little, and RPBE has no dispersion, so it binds large fragments too weakly. A star marks what is adsorbed. Each fragment is alone in its cell on a clean face, where a film that grows is crowded and rough. Energies are electronic, with no zero-point energy unless they say so. The slab is Al48Ru36, with its lowest 48 atoms held, in a cell of 1.07 nm² by 25 Å, with a dipole correction. Its k-mesh is 2×2 shifted for structures and 3×3 for energies, which are extrapolated from a Gaussian smearing of 0.2 eV. Each energy had a search for lower electronic states. rev-vdW-DF2's also tested for a magnet, and the other methods have spin only where it found one. Wavenumbers are with the slab held still, so by the reduced mass the stretch of a bond to one of its atoms is too low, by up to about half where that atom is much the lighter. Reactants and products are each at their lowest found, and apart, from runs that aren't among those timed here. For a metal complex that any cycle doses, a whole silane, H2, O2, O3 and N2O, that is only among the forms in which it lands from the gas. Atoms count as bonded within 1.22 times the sum of their covalent radii plus 0.1 Å, and hollows of different stacking aren't told apart.", "search": "The learned potential PET-MAD began 18 scans and 40 guesses with the bonds half made, and refined the lowest, which it also tried at 24 other places. Another learned potential climbed from 32 copies of the lowest tops. DFT tried 1 of the lowest paths, and a lower one may exist. Moves between sites and conformers are taken to be faster than the step. One calculator jumped between all these structures, which is the likely cause of any warning on its trajectory's energy.", "known_errors": ["Against 15 barriers of small molecules on Ru, Rh, Ir and NiAl, derived from measurements (three are those of functionals that match molecular beams, one of them RPBE), the mean absolute error was 0.41 eV (46% of the mean size) in rev-vdW-DF2, 0.50 (55%) in r²SCAN+rVV10, 0.35 (39%) in optB88-vdW and 0.16 (18%) in RPBE. On average rev-vdW-DF2 put the 7 from the gas 0.56 eV (77%) too low, the 5 splittings on the surface 0.29 eV (31%) too low and the 3 recombinations 0.28 eV (22%) too high. In rev-vdW-DF2, 29 differences between them of over 0.2 eV (0.87 on average) were 58% off, and 86% had the right sign. So rev-vdW-DF2 missed our pass mark (0.2 eV and 25%, with differences under 50% off and 85% right in sign). RPBE met it. Trends between faces are barely tested. No measured case had a halogen, a precursor or a large ligand, or was on Mo or a silicide.", "A random 162 steps were searched again on PET-MAD alone, about three times as hard and from another seed. In rev-vdW-DF2 its top was over 0.1 eV lower (about 14% of a typical barrier) in 24, and that much higher in 11. Only 10 of the lower ones were converged saddles that lead to the products, and those were at most 0.5 eV lower.", "As a test of the program alone, VASP made r²SCAN+rVV10 single points on the same structures for 1099 steps of smaller fragments without spin. Its barriers differed from our DFT code's by a mean 0.004 eV (0.6% of their mean size), and by at most 0.03."], "outcome": "The top is a saddle that was converged on DFT's forces, with a negative curvature along its mode. DFT relaxations from its two sides gave the structures before and after it. Those could stop at 0.05 eV/Å, so either may be a shelf and no true minimum.", "top_above_the_reactants_eV": {"rev-vdW-DF2": 0.22, "r²SCAN+rVV10": 0.17, "optB88-vdW": 0.28, "RPBE": 0.35, "range": "0.18 eV, 71% of their mean size (0.11 eV without RPBE)"}, "reaction_energy_eV": {"rev-vdW-DF2": -0.41, "r²SCAN+rVV10": -0.45, "optB88-vdW": -0.36, "RPBE": -0.41, "range": "0.09 eV, 22% of their mean size (0.09 eV without RPBE)", "signs": "agree"}, "rates": {"about": "By transition-state theory, at kT/h over the highest in free energy of the top and the two sides, with no tunnelling, diffusion or count of equivalent paths. Where two fragments meet, a constant is per site, and is to be multiplied by both coverages. The adsorbate's atoms vibrate harmonically on a rigid slab, with imaginary modes and those under 50 cm⁻¹ raised to that, which understates the entropy of what is loosely bound.", "°C": [200, 300, 400], "forward": {"rev-vdW-DF2_zero_point_change_to_the_top_eV": 0.06, "rev-vdW-DF2_prefactor_over_the_top_at_300_°C_per_s": "9.4e+09", "log10_rate_constant_per_s": {"rev-vdW-DF2": [7.2, 7.5, 7.7], "r²SCAN+rVV10": [7.7, 7.9, 8.1], "optB88-vdW": [6.5, 7.0, 7.3], "RPBE": [5.9, 6.4, 6.8], "range": [1.8, 1.5, 1.3], "range_without_RPBE": [1.2, 0.9, 0.8]}}, "backward": {"rev-vdW-DF2_zero_point_change_to_the_top_eV": -0.09, "rev-vdW-DF2_prefactor_over_the_top_at_300_°C_per_s": "3.8e+12", "log10_rate_constant_per_s": {"rev-vdW-DF2": [6.9, 7.9, 8.6], "r²SCAN+rVV10": [6.9, 7.9, 8.6], "optB88-vdW": [6.7, 7.7, 8.4], "RPBE": [5.5, 6.8, 7.6], "range": [1.4, 1.1, 1.0], "range_without_RPBE": [0.2, 0.2, 0.2]}}}, "in_rev-vdW-DF2": {"apart": {"H2*": "no bond to the slab", "O*": "O to 2 Al", "H*": "H to 1 Al", "OH*": "O to 2 Al"}, "along_the_path": {"before": {"eV_against_the_top_on_the_structures_mesh": -0.23, "parting_H1–H2_Å": 0.76, "forming_H1–O3_Å": 2.72, "bonded": "O to 2 Al"}, "top": {"eV_against_the_top_on_the_structures_mesh": 0.0, "parting_H1–H2_Å": 0.9, "forming_H1–O3_Å": 1.47, "bonded": "H to 1 Al; O to 2 Al"}, "after": {"eV_against_the_top_on_the_structures_mesh": -0.69, "parting_H1–H2_Å": 2.33, "forming_H1–O3_Å": 0.98, "bonded": "H to 1 Al; O to 2 Al"}}, "at_the_top": {"bonds_to_the_slab_Å": {"H2–Al(s)": [1.9], "O3–Al(s)": [1.84, 1.86]}, "own_bonds_Å": {"H1–H2": 0.9}, "bader_charge_e": -1.69, "bader_charges_e": {"H1": 0.3, "H2": -0.46, "O3": -1.53}, "work_function_eV": {"clean": 3.36, "with_it": 3.74}, "largest_move_of_a_slab_atom_Å": 0.26, "wavenumbers_cm-1": "621i 183 389 467 488 775 1139 1292 2125", "structure_Å": "H1 0.00 0.00 1.73; H2 0.10 0.88 1.88; O3 -0.31 -1.38 1.34; Al(s) -0.01 1.55 0.10; Al(s) -1.61 -0.99 0.11; Al(s) 0.66 -2.44 0.17"}}, "run_times": ["a search for a fragment's poses with the learned potential PET-MAD (86 atoms): 145 s on 16 vCPUs (AMD EPYC).", "a search for a step's saddles with the learned potential PET-MAD (87 atoms): 988 s on 16 vCPUs (AMD EPYC).", "rev-vdW-DF2 search for a saddle and its ends in our DFT code, with the learned potential PET-MAD choosing the steps (87 atoms): 390 s on 16 vCPUs (AMD EPYC).", "rev-vdW-DF2 relaxation of a slab in our DFT code (84 atoms): 28 s on 16 vCPUs (AMD EPYC).", "rev-vdW-DF2 single point on a slab in our DFT code, with a search for lower electronic states, 3 runs (84 to 87 atoms): 19 to 333 s each on 16 vCPUs (AMD EPYC).", "r²SCAN+rVV10 single point on a slab in our DFT code, with a search for lower electronic states, 2 runs (84 to 87 atoms): 89 to 166 s each on 16 vCPUs (AMD EPYC).", "optB88-vdW single point on a slab in our DFT code, with a search for lower electronic states, 2 runs (84 to 87 atoms): 42 to 52 s each on 16 vCPUs (AMD EPYC).", "RPBE single point on a slab in our DFT code, with a search for lower electronic states, 2 runs (84 to 87 atoms): 21 to 67 s each on 16 vCPUs (AMD EPYC, Intel Xeon).", "searches for saddles and their ends with a learned potential, and not DFT (87 atoms): 24 s on one shared H100.", "rev-vdW-DF2 force constants of an adsorbate by finite differences in our DFT code (87 atoms): 322 s on 16 vCPUs (AMD EPYC)."]}